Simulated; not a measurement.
{"formula": "Ti6Rh2Al", "space_group": "C2/m", "property": "Bader charges", "method": {"name": "r²SCAN, with Bader's analysis of the density", "program": "our DFT code", "known_error": "In our tests on over 100 crystals, our DFT code's and VASP's mean charges of an element differed by 0.01 e in the median, and by about 0.3 e at most, in perchlorates, where our DFT code's match a calculation with all the electrons."}, "notes": ["Sites are numbered by element in the order of the structure's list, and are given only where an element's atoms differ by 0.05 e or more.", "A Bader charge is not an oxidation state: in a salt it's usually smaller, and in an alloy it also counts how the atoms share the space.", "Our own script averages the atoms' charges, and gives any maximum of the density on a bond between two like atoms of a non-metal or metalloid to those atoms.", "Electrons between the atoms, as in an electride, count as an atom's unless the density has a maximum there.", "The remaining notes are on the crystal's structure and ground state.", "r²SCAN can give a metal moments that are too large, or that the real one lacks, and can choose the wrong order."], "caution": "The crystal's structure or ground state is in some doubt; see the notes after the results.", "values": {"mean_charges_e": {"Ti": 0.66, "Rh": -2.16, "Al": 0.33}, "charges_of_unlike_sites_e": {"Ti1": 0.56, "Ti2": 0.78, "Ti3": 0.65}, "mean_basin_volumes_Å3": {"Ti": 13.3, "Rh": 23.8, "Al": 13.8}}, "structure": {"cell": {"a": 9.961, "b": 3.161, "c": 9.493, "beta": 109.07}, "sites": [["Ti", "4i", 0.0108, 0, 0.3213], ["Ti", "4i", 0.3213, 0, 0.1123], ["Ti", "4i", 0.3306, 0, 0.4346], ["Rh", "4i", 0.3328, 0, 0.779], ["Al", "2a", 0, 0, 0]], "relaxed_in": "r²SCAN", "starting_structure": "a calculated one from the Alexandria database"}, "ground_state": {"method": "r²SCAN", "program": "our DFT code", "energy_above_hull_meV_per_atom": 86, "magnetic_order": "ferromagnetic", "kind_of_order_is_decided_in_this_method": false}, "notes_on_the_results": {"notes": ["The remaining notes are on the crystal's structure and ground state.", "The magnetic order is undecided, since the lowest states are too close to rank with confidence."]}, "run_times": {"this_property": ["Our DFT code, r²SCAN single point with Bader charges (9 atoms, 960 k-points, spin-polarised): 68 s on 16 vCPUs (Intel Xeon)."]}}